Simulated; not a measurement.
{"material": "amorphous SiO₂/largely crystalline HfO₂ with an oxide layer of 75% Dy and 25% Al", "family": "dipole layers between amorphous silica and largely crystalline hafnia", "design": {"dopant": "Dy", "codopant": "Al", "share": 25}, "added_cations_1e14_per_cm2": {"Al": 1.81, "Dy": 5.44}, "method": "Learned potentials made this structure. NEP89 quenched the two films, and PET-MAD relaxed them, and then, with every mass set to 25 u, melted the middle of the stack at 5000 K, held it at 3200 K for 4.5 ps, cooled it to 1400 K in 9 ps and then to 100 K, and relaxed it. r²SCAN in our DFT code at 500 eV (PAW, Γ point, dipole correction) then relaxed it for up to 12 steps, towards 0.12 eV/Å. Atoms tagged 0 stayed where the potentials put them, and those tagged 2 moved as one body. The undoped stacks' and crystalline oxides' values were calculated beforehand in our DFT code, with the same PAW files. A threshold shift is the vacuum step of a blank, which is the same stack with a layer of HfO₂, less this stack's. The learned potential is poor for open 4f shells, so it melted Y in place of Dy, and only the DFT relaxation tells the two apart. There Dy is trivalent, with its 4f electrons held in the core, so their levels are left out of the gap.", "check_against_measurements": "This method missed its check: for six elements, differences between mean shifts were 0.32 V off, where 0.25 was allowed and predicting no change gives 0.44. That supports a large change's direction, and not its size. The other quantities are unchecked. Measured with Al alone, in other stacks: +40 mV for each 10¹⁴/cm² (Suarez-Segovia et al., IEEE Electron Device Letters), and +0.12 V for 0.56 nm of its oxide (Zheng et al., IEEE Transactions on Electron Devices, 2022). Measured with Dy alone, in other stacks: about −0.25 V from a 1 nm cap, of which an unknown share reached the interface (Van Elshocht et al., Journal of Vacuum Science and Technology B 27, 209, 2009).", "limits": "There is no silicon channel, gate metal or fixed charge, and the layer was put at the interface by hand. The potentials have no explicit long-range electrostatics. PET-MAD's energies favour large dipoles more than r²SCAN's do, so it probably exaggerates differences between layers. The slab's free faces can set its gap. The melt's height is fixed by an assumed volume for each oxide, which the added thickness mostly repeats.", "note": "This is one small glass. Its step scatters from glass to glass by 0.6 to 1.2 V, depending on the layer, so only the mean of many is a prediction. A state's shares are as our DFT code divides it among the atoms, and another division would give other shares.", "caution": "Some of these results are doubtful; see the notes after them.", "zero_of_the_shifts": "The blank only adds HfO₂ to HfO₂, which should shift nothing, yet its vacuum step lies 0.26 ± 0.05 V from that of the stack with no layer, for an unknown cause. So the zero of these shifts is unsure by about that much, and those from the blank were mostly more negative than the measured ones.", "threshold_shift_of_all_cells_V": {"mean": -0.287, "standard_error": 0.082, "cells": 128, "mean_from_the_stack_with_no_layer": -0.023}, "r2SCAN": {"vacuum_step_hafnia_less_silica_eV": -0.562, "slab_gap_eV": 4.308, "highest_filled_state_shares": {"Si": 0.0, "O": 0.95, "Hf": 0.05, "Dy": 0.0, "Al": 0.0}, "lowest_empty_state_shares": {"Si": 0.03, "O": 0.51, "Hf": 0.3, "Dy": 0.15, "Al": 0.0}, "threshold_shift_V": -1.065, "largest_force_left_eV_per_angstrom": 0.102, "dopants": {"Al": {"effective_coordination_number": 4.36, "oxygen_bond_angstrom": 1.8, "share_of_its_oxygens_on_Si": 0.33, "share_of_its_oxygens_on_Hf": 0.44}, "Dy": {"effective_coordination_number": 5.27, "oxygen_bond_angstrom": 2.233, "share_of_its_oxygens_on_Si": 0.42, "share_of_its_oxygens_on_Hf": 0.62}}, "Si_O_Si_bridges": 43, "oxygens_on_one_Si": 10, "O_O_bonds": 0}, "structure_from_the_learned_potentials": {"cell_angstrom": [10.5, 10.5, 29.0], "elements": "Si Si O O Si O O Si O Si Si Si O O O O Si Si O O O O Si O O O O O Si O Si O O O O O Si O Si O Si O O O O O O O O O Si O Si Si Si Si O Si O O O O O Si Si O O O O O O Si O O O O O O Hf O O O O O Hf O O Hf O Hf O O Hf O O O Hf Hf O Hf Hf O O Hf O O O O Hf Hf O Hf Hf Hf O O O O Hf O O O O O O O Hf O Hf Hf O O Hf O O O O Hf Hf Hf O Hf O O O O Dy Al O O O O Dy Al O O Dy O O Dy O Dy O Dy", "tags": "10011110111001011101001010100101101010011100011111101000111000010011101011221221211222222111112112122221121222212121111222111111212221212121112211111111111111111111", "positions_angstrom": [[9.252, 7.231, 13.057], [10.06, 7.42, 6.304], [2.42, 7.739, 7.442], [7.121, 5.36, 10.607], [2.275, 1.438, 14.871], [0.621, 3.405, 9.511], [9.229, 5.665, 13.505], [6.4, 3.985, 6.85], [6.343, 0.435, 11.061], [2.529, 1.363, 11.97], [2.393, 4.558, 14.992], [7.18, 6.887, 5.998], [9.618, 8.591, 7.356], [2.108, 2.876, 11.641], [2.889, 2.609, 8.367], [0.228, 9.622, 9.62], [0.796, 3.682, 11.112], [6.506, 4.283, 9.589], [6.654, 5.325, 5.908], [2.906, 7.063, 12.152], [2.307, 5.9, 5.647], [6.117, 7.909, 5.267], [6.725, 6.38, 11.844], [0.992, 3.598, 6.841], [4.793, 4.356, 9.706], [8.722, 7.001, 5.438], [3.503, 8.106, 9.794], [6.251, 1.048, 8.414], [8.091, 9.01, 7.721], [9.206, 7.982, 14.5], [3.432, 8.661, 8.293], [2.093, 0.505, 10.666], [1.909, 0.781, 13.375], [0.709, 1.144, 8.288], [6.826, 2.833, 10.245], [4.889, 4.062, 7.42], [9.259, 9.961, 10.231], [2.571, 5.163, 8.121], [4.986, 8.916, 5.892], [1.528, 5.575, 13.94], [1.49, 0.065, 9.222], [8.525, 0.242, 14.905], [0.806, 8.001, 5.4], [0.138, 6.085, 7.065], [6.625, 2.439, 6.269], [1.529, 4.72, 16.347], [8.604, 1.03, 10.051], [7.893, 2.806, 13.622], [10.041, 3.265, 12.046], [9.275, 9.819, 11.813], [4.024, 7.86, 11.298], [2.778, 10.134, 8.285], [1.492, 6.334, 12.462], [1.266, 2.675, 8.176], [3.678, 4.028, 8.487], [6.469, 0.862, 6.79], [6.339, 5.784, 13.262], [5.165, 0.114, 12.179], [8.013, 7.403, 12.02], [7.447, 4.266, 8.05], [7.717, 10.283, 6.734], [4.834, 8.659, 7.498], [3.55, 8.438, 5.206], [6.998, 1.305, 9.815], [1.484, 5.181, 6.895], [7.299, 7.582, 7.484], [1.166, 5.251, 11.311], [8.095, 9.243, 9.32], [2.218, 3.02, 14.541], [5.354, 0.035, 5.865], [4.153, 1.356, 12.161], [2.321, 7.546, 5.828], [3.753, 1.027, 15.362], [10.439, 6.034, 17.973], [3.646, 4.383, 23.743], [6.092, 7.877, 23.791], [7.96, 2.545, 18.161], [6.411, 6.125, 21.979], [7.528, 0.877, 22.259], [6.292, 1.103, 16.312], [3.69, 6.122, 21.783], [4.931, 10.275, 17.881], [2.536, 7.926, 20.146], [8.945, 9.625, 21.782], [7.529, 4.376, 22.265], [8.899, 7.878, 23.74], [3.645, 0.878, 23.734], [2.28, 7.874, 22.261], [6.087, 0.873, 23.784], [1.271, 0.848, 18.299], [2.498, 0.913, 20.1], [5.341, 2.57, 18.078], [9.141, 9.627, 19.595], [3.875, 5.059, 15.071], [8.893, 0.879, 23.735], [5.119, 0.904, 20.078], [1.288, 7.872, 18.29], [10.193, 6.125, 23.368], [0.951, 7.802, 16.258], [2.28, 4.376, 22.265], [4.945, 9.623, 23.362], [6.41, 2.627, 21.977], [1.165, 9.626, 21.981], [6.523, 4.42, 18.368], [7.707, 9.791, 18.04], [6.09, 4.372, 23.794], [10.336, 0.83, 19.813], [8.939, 2.63, 21.783], [4.942, 6.124, 23.37], [2.277, 0.877, 22.263], [3.69, 2.633, 21.784], [9.123, 6.152, 19.651], [7.531, 7.875, 22.264], [3.945, 2.6, 19.692], [1.161, 6.125, 21.974], [7.86, 0.86, 20.168], [5.252, 5.997, 17.893], [10.314, 7.918, 19.693], [9.317, 2.652, 19.698], [8.897, 4.383, 23.74], [3.693, 9.623, 21.778], [1.16, 2.626, 21.973], [2.518, 4.197, 19.986], [7.834, 7.911, 20.091], [6.795, 4.279, 16.305], [10.316, 4.444, 19.914], [1.24, 4.497, 18.396], [5.043, 4.388, 19.849], [10.192, 9.625, 23.37], [3.979, 6.196, 19.621], [0.842, 7.873, 23.79], [0.836, 0.877, 23.792], [4.942, 2.626, 23.369], [4.992, 7.991, 19.655], [0.84, 4.373, 23.791], [7.788, 4.357, 20.086], [3.649, 7.876, 23.733], [3.834, 9.687, 19.654], [10.191, 2.626, 23.367], [6.573, 0.929, 18.614], [0.298, 2.682, 18.149], [6.745, 9.952, 15.348], [6.416, 9.624, 21.971], [8.939, 6.127, 21.782], [2.508, 6.212, 18.29], [2.982, 2.025, 17.87], [8.174, 0.942, 12.682], [9.241, 3.926, 13.483], [6.322, 8.107, 15.904], [9.722, 3.836, 15.19], [10.379, 9.757, 17.816], [7.839, 6.064, 18.117], [10.416, 9.552, 15.609], [4.434, 1.323, 16.936], [4.274, 9.304, 12.005], [0.294, 7.433, 12.486], [6.537, 7.854, 18.174], [1.181, 0.852, 15.938], [5.458, 7.183, 11.222], [10.269, 5.972, 15.677], [2.415, 9.591, 18.18], [8.081, 2.625, 15.864], [6.161, 10.458, 13.474], [5.754, 5.888, 15.32]]}, "structure_after_r2SCAN": {"cell_angstrom": [10.5, 10.5, 29.0], "elements": "Si Si O O Si O O Si O Si Si Si O O O O Si Si O O O O Si O O O O O Si O Si O O O O O Si O Si O Si O O O O O O O O O Si O Si Si Si Si O Si O O O O O Si Si O O O O O O Si O O O O O O Hf O O O O O Hf O O Hf O Hf O O Hf O O O Hf Hf O Hf Hf O O Hf O O O O Hf Hf O Hf Hf Hf O O O O Hf O O O O O O O Hf O Hf Hf O O Hf O O O O Hf Hf Hf O Hf O O O O Dy Al O O O O Dy Al O O Dy O O Dy O Dy O Dy", "tags": "10011110111001011101001010100101101010011100011111101000111000010011101011221221211222222111112112122221121222212121111222111111212221212121112211111111111111111111", "positions_angstrom": [[9.36, 7.41, 12.741], [10.06, 7.42, 6.304], [2.42, 7.739, 7.442], [7.176, 5.385, 10.529], [2.218, 1.68, 14.662], [0.594, 3.457, 9.437], [9.334, 5.833, 13.146], [6.4, 3.985, 6.85], [6.361, 0.445, 11.042], [2.552, 1.44, 11.843], [2.381, 4.753, 14.763], [7.18, 6.887, 5.998], [9.618, 8.591, 7.356], [2.23, 2.954, 11.424], [2.889, 2.609, 8.367], [0.218, 9.611, 9.589], [0.891, 3.775, 11.004], [6.513, 4.287, 9.574], [6.654, 5.325, 5.908], [3.046, 7.083, 12.104], [2.307, 5.9, 5.647], [6.117, 7.909, 5.267], [6.817, 6.514, 11.668], [0.992, 3.598, 6.841], [4.804, 4.364, 9.696], [8.722, 7.001, 5.438], [3.478, 8.149, 9.792], [6.251, 1.048, 8.414], [8.091, 9.01, 7.721], [9.341, 8.123, 14.207], [3.432, 8.661, 8.293], [2.09, 0.509, 10.62], [1.829, 0.934, 13.225], [0.709, 1.144, 8.288], [6.833, 2.843, 10.235], [4.889, 4.062, 7.42], [9.265, 9.986, 10.215], [2.571, 5.163, 8.121], [4.986, 8.916, 5.892], [1.511, 5.772, 13.748], [1.479, 0.05, 9.2], [8.547, 0.429, 14.79], [0.806, 8.001, 5.4], [0.138, 6.085, 7.065], [6.625, 2.439, 6.269], [1.523, 4.938, 16.108], [8.618, 1.048, 10.01], [7.94, 2.973, 13.392], [10.178, 3.36, 11.959], [9.313, 9.887, 11.801], [4.12, 7.916, 11.245], [2.778, 10.134, 8.285], [1.563, 6.458, 12.25], [1.266, 2.675, 8.176], [3.678, 4.028, 8.487], [6.469, 0.862, 6.79], [6.435, 6.005, 13.114], [5.198, 0.167, 12.19], [8.092, 7.55, 11.732], [7.447, 4.266, 8.05], [7.717, 10.283, 6.734], [4.834, 8.659, 7.498], [3.55, 8.438, 5.206], [7.011, 1.318, 9.805], [1.484, 5.181, 6.895], [7.299, 7.582, 7.484], [1.3, 5.339, 11.122], [8.095, 9.261, 9.312], [2.128, 3.238, 14.27], [5.354, 0.035, 5.865], [4.16, 1.382, 12.082], [2.321, 7.546, 5.828], [3.704, 1.29, 15.102], [10.407, 6.322, 17.679], [3.61, 4.668, 23.428], [6.055, 8.162, 23.476], [7.917, 2.83, 17.903], [6.375, 6.41, 21.664], [7.492, 1.162, 21.943], [6.232, 1.49, 16.041], [3.654, 6.407, 21.467], [4.92, 10.551, 17.546], [2.491, 8.216, 19.828], [8.909, 9.91, 21.467], [7.492, 4.661, 21.95], [8.863, 8.162, 23.424], [3.609, 1.163, 23.419], [2.244, 8.159, 21.945], [6.05, 1.157, 23.468], [1.232, 1.121, 17.992], [2.456, 1.198, 19.785], [5.298, 2.879, 17.823], [9.104, 9.898, 19.256], [3.881, 5.187, 14.825], [8.857, 1.164, 23.42], [5.072, 1.18, 19.77], [1.257, 8.147, 17.998], [10.157, 6.41, 23.052], [1.004, 8.044, 15.972], [2.244, 4.661, 21.95], [4.908, 9.908, 23.047], [6.374, 2.912, 21.661], [1.129, 9.91, 21.665], [6.49, 4.697, 18.108], [7.622, 10.087, 17.581], [6.054, 4.657, 23.479], [10.292, 1.083, 19.496], [8.902, 2.915, 21.467], [4.906, 6.408, 23.055], [2.24, 1.162, 21.948], [3.653, 2.918, 21.469], [9.099, 6.439, 19.35], [7.495, 8.159, 21.949], [3.897, 2.889, 19.399], [1.124, 6.409, 21.658], [7.821, 1.09, 19.84], [5.208, 6.264, 17.613], [10.276, 8.204, 19.405], [9.297, 2.933, 19.406], [8.861, 4.668, 23.425], [3.656, 9.908, 21.463], [1.123, 2.91, 21.658], [2.486, 4.483, 19.694], [7.797, 8.229, 19.76], [6.771, 4.551, 16.058], [10.28, 4.736, 19.634], [1.201, 4.781, 18.126], [5.009, 4.676, 19.582], [10.156, 9.909, 23.054], [3.935, 6.468, 19.328], [0.805, 8.158, 23.475], [0.8, 1.162, 23.477], [4.906, 2.91, 23.054], [4.938, 8.272, 19.37], [0.804, 4.658, 23.475], [7.762, 4.638, 19.79], [3.613, 8.161, 23.418], [3.792, 9.966, 19.343], [10.154, 2.911, 23.052], [6.518, 1.238, 18.326], [0.263, 2.963, 17.884], [6.801, 10.192, 15.433], [6.38, 9.909, 21.656], [8.903, 6.412, 21.467], [2.47, 6.482, 18.003], [2.954, 2.31, 17.57], [8.134, 1.013, 12.64], [9.278, 4.104, 13.262], [6.285, 8.31, 15.682], [9.69, 4.118, 14.983], [10.33, 9.988, 17.492], [7.803, 6.34, 17.833], [10.491, 9.773, 15.277], [4.414, 1.639, 16.637], [4.358, 9.32, 12.018], [0.401, 7.586, 12.148], [6.484, 8.088, 17.917], [1.136, 1.13, 15.743], [5.555, 7.283, 10.992], [10.274, 6.228, 15.387], [2.383, 9.872, 17.869], [8.051, 2.908, 15.629], [6.175, 10.606, 13.486], [5.708, 6.148, 15.112]]}, "notes_on_the_results": {"known_limit": "Where our DFT code holds a lanthanide's 4f shell in the core, it uses pslibrary's PAW files with an added f projector. That projector was set by agreement with VASP, so a repeat in VASP isn't wholly independent. "}, "run_times": ["melt and quench of 2 cells with the learned potential PET-MAD, 64 runs (164 atoms): 2,226 to 5,604 s each on 4 vCPUs (AMD EPYC, Intel Xeon).", "r²SCAN relaxation in our DFT code, 128 runs (164 atoms): 126 to 999 s each on 16 vCPUs (AMD EPYC, Intel Xeon).", "HSE06 single point in our DFT code, 4 runs (164 atoms): 630 to 1,630 s each on 16 vCPUs (AMD EPYC, Intel Xeon)."]}